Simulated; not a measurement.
{"formula": "TaNbMo2", "space_group": "P4/mmm", "property": "electric field gradients and quadrupole couplings", "method": {"name": "r²SCAN", "program": "dft", "known_error": "In our tests on 74 crystals, 83 quadrupole couplings of various elements lay typically 10% from the measured ones, and within 25% four times in five, though small ones can be far off."}, "notes": ["The gradients are for atoms at rest. Vzz is the tensor's principal value of largest size. A coupling is the size of eQVzz/h, for the isotope's tabulated quadrupole moment Q (Stone, IAEA, INDC(NDS)-0833, 2021).", "Spin–orbit coupling is left out, which can move the gradients at and beside Ta. In our tests it moved some heavy elements' by next to nothing, and Bi's in Bi₂Se₃ by over half."], "caution": "Some of these results are doubtful; see the notes after them.", "structure": {"cell": {"a": 3.216, "c": 6.439}, "sites": [["Ta", "1a", 0, 0, 0], ["Nb", "1b", 0, 0, 0.5], ["Mo", "2h", 0.5, 0.5, 0.2503]], "relaxed_in": "r²SCAN", "starting_structure": "a calculated one from the Open Quantum Materials Database"}, "values": {"sites": {"Ta": {"Vzz_1e21_V_per_m2": 0.69, "asymmetry": 0.0, "isotope": "181Ta", "quadrupole_coupling_size_MHz": 52.7, "highest_NQR_line_MHz": 11.3}, "Nb": {"Vzz_1e21_V_per_m2": -0.42, "asymmetry": 0.0, "Vzz_axis": "along c", "isotope": "93Nb", "quadrupole_coupling_size_MHz": 3.28, "highest_NQR_line_MHz": 0.546}, "Mo": {"Vzz_1e21_V_per_m2": 0.07, "asymmetry": 0.0, "isotope": "95Mo", "quadrupole_coupling_size_MHz": 0.037, "highest_NQR_line_MHz": 0.011}}}, "ground_state": {"method": "r²SCAN", "program": "dft", "energy_above_hull_meV_per_atom": 1, "magnetic_order": "none"}, "notes_on_the_results": {"notes": ["By Löwdin's projections, Nb's d orbitals hold 4.29 electrons, and dxy + dx²−y² − (dxz + dyz)/2 − dz² is +0.01, with z along the axis of Vzz. These counts move charge from anions to cations, so they compare only between sites with like neighbours, and to about 0.03 electron. A positive imbalance makes Vzz more positive, but uneven p orbitals, which aren't counted, often outweigh it.", "At Ta and Mo, a coarser mesh of k-points may change the gradient by up to a quarter, or by 0.04 × 10²¹ V/m² where it is small."]}, "run_times": {"this_property": ["r²SCAN single point with electric field gradients (4 atoms, 15,000 k-points): 12 s on 16 vCPUs (Intel Xeon).", "r²SCAN single point with electric field gradients (4 atoms, 5,832 k-points): 18 s on 4 vCPUs (AMD EPYC).", "r²SCAN single point (4 atoms, 3,150 k-points): 18 s on 4 vCPUs (AMD EPYC).", "Together these used 5.6 vCPU-minutes."]}}